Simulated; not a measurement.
{"formula": "CoSbS3", "space_group": "Pnma", "property": "orbital make-up of the electronic states", "method": {"name": "r²SCAN, with Löwdin's projections of the states", "program": "our DFT code", "known_error": "In our tests on 61 crystals, our DFT code and VASP agreed within 0.05 eV on a centre and 1 point on a share nine times in ten, but another choice of orbitals often changes a share by 10 to 60% of itself, and typically moves a centre by 0.1 eV, or by 0.3 for an early metal's d and 0.7 for a metal's p."}, "notes": ["Our DFT code projects the states on free atoms' orbitals, made orthogonal by Löwdin's method, and our own script averages over energy, so counts and shares are approximate.", "A shell's centre is the mean energy of the middle 80% of its filled states, over all its element's atoms, and its marks are the means around their 10% and 90% points. Its count includes its share of the bonds, so a formally empty shell has one too.", "Energies are from the valence-band top, and states are counted down to −12 eV, or −17 for Sb 5s, Sb 5p and S 3p. A shell may have gaps between its marks, so its centre is a mean and needn't be a level. Weight in a distant band can pull a mark far out, and the centre too.", "The shares of the highest filled and the lowest empty state are means over any states that are degenerate with them. Those within 0.3 eV can differ, since a flatter band nearby can outweigh that state.", "The rest of the states lies in shells that aren't named, such as most elements' outer s, or in no orbital, as between the atoms. Most metals' empty p shells aren't projected on, so their neighbours' counts and shares take in part of that weight.", "These states are calculated without spin–orbit coupling, which would split Sb 5p."], "caution": "The crystal's structure or ground state is in some doubt; see the notes after the results.", "structure": {"cell": {"a": 8.502, "b": 3.537, "c": 12.551}, "sites": [["Co", "4c", 0.1565, 0.25, 0.0463], ["Sb", "4c", 0.0191, 0.25, 0.6653], ["S", "4c", 0.1831, 0.25, 0.4925], ["S", "4c", 0.2813, 0.25, 0.2067], ["S", "4c", 0.4991, 0.25, 0.5969]], "relaxed_in": "r²SCAN", "starting_structure": "a calculated one from the Alexandria database"}, "values": {"filled_shells": {"Co 3d": {"electrons_per_atom": 7.6, "centre_eV": -1.91, "lower_mark_eV": -4.2, "upper_mark_eV": -0.8}, "Sb 5s": {"electrons_per_atom": 1.8, "centre_eV": -8.79, "lower_mark_eV": -14.3, "upper_mark_eV": -2.4}, "Sb 5p": {"electrons_per_atom": 2.4, "centre_eV": null, "lower_mark_eV": null, "upper_mark_eV": -1.4}, "S 3p": {"electrons_per_atom": 4.5, "centre_eV": -3.7, "lower_mark_eV": -6.6, "upper_mark_eV": -1.2}}, "shares_within_0.3_eV_of_the_valence_band_top_percent": {"S 3p": 56, "Co 3d": 26, "Sb 5s": 10, "Sb 5p": 7, "the rest": 2}, "shares_within_0.3_eV_of_the_conduction_band_bottom_percent": {"Co 3d": 42, "S 3p": 26, "Sb 5p": 21, "Sb 5s": 1, "the rest": 10}, "shares_of_the_highest_filled_state_percent": {"S 3p": 58, "Co 3d": 23, "Sb 5s": 12, "Sb 5p": 5, "the rest": 2}, "shares_of_the_lowest_empty_state_percent": {"Co 3d": 33, "Sb 5p": 31, "S 3p": 23, "the rest": 12}}, "ground_state": {"method": "r²SCAN", "program": "our DFT code", "energy_above_hull_meV_per_atom": 36, "magnetic_order": "none"}, "notes_on_the_results": {"notes": ["Part of Sb 5p lies far down, among the s bands, which pull its lower mark down to −13.3 eV, and can pull its centre too, which comes out at −5.09 eV, so neither is given as a value.", "The remaining notes are on the crystal's structure and ground state.", "In r²SCAN, a gap as narrow as this crystal's is often half the real one, or less."]}, "run_times": {"this_property": ["Our DFT code, r²SCAN single point with density of states (20 atoms, 96 k-points, 560-point k-mesh for the density of states): 38 s on 16 vCPUs (AMD EPYC)."]}}